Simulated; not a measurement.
{"formula": "KB6", "space_group": "Pm-3m", "property": "relaxed structure and ground state", "method": {"name": "r²SCAN+D3", "program": "dft", "in_general": "The crystal is relaxed with density functional theory in a plane-wave PAW code, using r²SCAN+D3, with spin. That is r²SCAN, a meta-GGA functional, with the D3(BJ) correction for dispersion forces. DFT starts from a learned potential's guess (PET-MAD or PET-OMat) where that lies near the starting structure, and from the starting structure too where the guess goes far. A few collinear magnetic orders are tried wherever a moment survives, and the relaxation keeps the starting symmetry unless such an order lowers it. All this is at 0 K, for perfectly ordered crystals, without zero-point energy, spin–orbit coupling or a Hubbard U. D3 adds an attraction between pairs of atoms, whose strength goes by their elements and their numbers of neighbours. It is used with Becke–Johnson damping and without its three-body term. D4 has one, but its pair terms differ too, since they depend on charges and have other fitted numbers. In the binding between layers, chains or molecules, that difference outweighed the triples in about half of 38 crystals that we compared. For some elements the pairs' strength can change abruptly with the number of neighbours, which put steps of up to 75 meV per atom in the energies of their measured crystals as we scaled the cells. Such steps turned up with Cr, Mn, Fe, Co, Ni, Ge, Mo, Tc, Ru, Pd, In, Sn, W, Re, Tl and Pb, though seldom with some of them."}, "structure": {"cell": {"a": 4.196}, "sites": [["K", "1a", 0, 0, 0], ["B", "6f", 0.1988, 0.5, 0.5]], "relaxed_in": "r²SCAN+D3", "starting_structure": "a calculated one from the Materials Project", "before_relaxation": {"space_group": "Pm-3m", "cell": {"a": 4.212}, "sites": [["K", "1a", 0, 0, 0], ["B", "6f", 0.1989, 0.5, 0.5]]}}, "values": {"volume_Å3_per_atom": 10.56, "density_g_per_cm3": 2.34, "formation_energy_eV_per_atom": -0.082, "band_gap_eV": 0.0, "magnetic_order": "none"}, "notes_on_the_results": {"notes": ["Relaxed KB₆: space group Pm-3m, 7 atoms in the primitive cell, 10.56 Å³ per atom, 2.34 g/cm³", "Neighbours: K has 24 B at 3.08 Å. B has 5 B (1 at 1.67 and 4 at 1.79 Å) and 4 K at 3.08 Å.", "Formation energy: −0.082 eV per atom, from bcc K (space group Im-3m) and α-rhombohedral B (space group R-3m).", "Magnetism: no moments survive from a start with parallel spins.", "Band gap (r²SCAN+D3): none, so it is a metal. The density of states at the Fermi level, averaged over about 0.1 eV, is 0.17 per eV per atom."]}, "run_times": {"this_calculation": ["r²SCAN+D3 single point, 4 runs (7 atoms): from 4 s (128 k-points, spin-polarised) to 6 s (1,372 k-points) on 4 vCPUs (AMD EPYC), summing to 19 s.", "r²SCAN+D3 relaxation (7 atoms, 500 k-points, 6 steps): 6 s on 4 vCPUs (AMD EPYC).", "r²SCAN+D3 single point with band energies (7 atoms, 686 k-points, bands at 118 k-points): 6 s on 4 vCPUs (AMD EPYC).", "s-dftd3, D3 dispersion energies at several volumes (7 atoms): 1 s on 4 vCPUs (Intel Xeon).", "Together these used 2.1 vCPU-minutes."]}}